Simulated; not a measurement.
{"formula": "CoO", "space_group": "Fm-3m", "property": "the optical frequencies, with the atoms that move in each", "method": {"name": "lattice dynamics at Γ, starting from the crystal as relaxed in PBE0", "program": "our DFT code", "run_in": "PBE0", "as_run": ["Our DFT code calculated the vibrations at Γ by perturbation theory in PBE0, for the relaxed crystal, in its magnetic order and averaged over that order's domains. The force constants come from a coarser k-mesh than usual, on which soft polar vibrations come out too soft."], "in_general": "The harmonic frequencies at the zone centre of the primitive cell are calculated in the ground state's own method and magnetic order, for a metal or an insulator. They leave out the longitudinal shift, anharmonicity and the rest of the zone, so they can't show that a crystal is stable. Against 15 or more crystals' measurements, r²SCAN's and HSE06's highest frequency was typically 2 or 3% off, more if soft. Our DFT code gives the force constants, or VASP the forces on displaced atoms, from which our own scripts take them. The scripts impose the crystal's symmetry and the acoustic sum rule, and find the modes."}, "notes": ["Our DFT code calculated the vibrations at Γ by perturbation theory in PBE0, for the relaxed crystal, in its magnetic order and averaged over that order's domains. The force constants come from a coarser k-mesh than usual, on which soft polar vibrations come out too soft."], "structure": {"cell": {"a": 4.25}, "sites": [["Co", "4a", 0, 0, 0], ["O", "4b", 0.5, 0.5, 0.5]], "relaxed_in": "PBE0", "starting_structure": "a measured one from the Crystallography Open Database"}, "values": {"lowest_optical_vibration_at_Γ_in_cm⁻¹": 345, "highest_vibration_at_Γ_without_the_longitudinal_shift_in_cm⁻¹": 345}, "notes_on_the_results": {"notes": ["Optical vibrations at Γ in cm⁻¹: 345 (×3). Its kinetic energy is 79% O and 21% Co. In a polar crystal these are the transverse frequencies.", "Each element's frequency in cm⁻¹, if one of its atoms moved in every primitive cell, all in step, with the other atoms held, as a root mean square over sites and directions: Co 159 and O 306. That leaves out the forces between an atom and its own copies, the nearest 3.0 Å away, so an atom that moved alone could be far faster. The root mean square of all the frequencies at Γ, with the three acoustic ones as zero, is 244 cm⁻¹."]}, "run_times": {"this_calculation": ["Our DFT code, PBE0 DFPT Γ-point phonons with their ground state (4 atoms, 500 k-points, spin-polarised): 16 min on 16 vCPUs (Intel Xeon)."]}}